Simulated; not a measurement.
{"formula": "BaCd2Ge2", "space_group": "I4/mmm", "property": "Bader charges", "method": {"name": "r²SCAN, with Bader's analysis of the density", "program": "our DFT code", "known_error": "In our tests on over 100 crystals, our DFT code's and VASP's mean charges of an element differed by 0.01 e in the median, and by about 0.3 e at most, in perchlorates, where our DFT code's match a calculation with all the electrons."}, "notes": ["A Bader charge is not an oxidation state: in a salt it's usually smaller, and in an alloy it also counts how the atoms share the space.", "Our own script averages the atoms' charges, and gives any maximum of the density on a bond between two like atoms of a non-metal or metalloid to those atoms.", "Electrons between the atoms, as in an electride, count as an atom's unless the density has a maximum there."], "values": {"mean_charges_e": {"Ba": 1.27, "Cd": 0.08, "Ge": -0.72}, "mean_basin_volumes_Å3": {"Ba": 27.4, "Cd": 22.9, "Ge": 26.2}}, "structure": {"cell": {"a": 4.741, "c": 11.179}, "sites": [["Ba", "2a", 0, 0, 0], ["Cd", "4d", 0, 0.5, 0.25], ["Ge", "4e", 0, 0, 0.386]], "relaxed_in": "r²SCAN", "starting_structure": "a measured one from the Crystallography Open Database"}, "ground_state": {"method": "r²SCAN", "program": "our DFT code", "energy_above_hull_meV_per_atom": 0, "magnetic_order": "none"}, "run_times": {"this_property": ["Our DFT code, r²SCAN single point with Bader charges (5 atoms, 864 k-points): 16 s on 4 vCPUs (AMD EPYC)."]}}